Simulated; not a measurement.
{"formula": "LaIr2Sn2", "space_group": "P4/nmm", "property": "electric field gradients and quadrupole couplings", "method": {"name": "r²SCAN", "program": "dft", "known_error": "These runs use's own PAW data, which differ from the ground state's."}, "notes": ["The gradients are for atoms at rest. Vzz is the tensor's principal value of largest size. A coupling is the size of eQVzz/h, for the isotope's tabulated quadrupole moment Q (Stone, IAEA, INDC(NDS)-0833, 2021). A site's number counts its element's sites in the structure's order.", "Spin–orbit coupling is left out, which can move the gradients at and beside Ir and Sn. In our tests it moved some heavy elements' by next to nothing, and Bi's in Bi₂Se₃ by over half."], "caution": "Some of these results are doubtful; see the notes after them.", "structure": {"origin_choice": 2, "cell": {"a": 4.484, "c": 10.897}, "sites": [["La", "2c", 0.25, 0.25, 0.2493], ["Ir", "2a", 0.75, 0.25, 0], ["Ir", "2c", 0.25, 0.25, 0.6327], ["Sn", "2b", 0.75, 0.25, 0.5], ["Sn", "2c", 0.25, 0.25, 0.8707]], "relaxed_in": "r²SCAN", "starting_structure": "a calculated one, made by putting other elements into a structure from the Materials Project or the Crystallography Open Database and relaxing it with the learned potential PET-OMat"}, "values": {"sites": {"La": {"Vzz_1e21_V_per_m2": 5.73, "asymmetry": 0.0, "isotope": "139La", "quadrupole_coupling_size_MHz": 28.6, "highest_NQR_line_MHz": 6.12}, "Ir1": {"Vzz_1e21_V_per_m2": 1.43, "asymmetry": 0.0, "Vzz_axis": "along c", "isotope": "191Ir", "quadrupole_coupling_size_MHz": 28.1, "highest_NQR_line_MHz": 14.1}, "Ir2": {"Vzz_1e21_V_per_m2": -4.4, "asymmetry": 0.0, "Vzz_axis": "along c (towards a neighbouring Sn)", "isotope": "191Ir", "quadrupole_coupling_size_MHz": 86.8, "highest_NQR_line_MHz": 43.4}, "Sn1": {"Vzz_1e21_V_per_m2": -7.82, "asymmetry": 0.0}, "Sn2": {"Vzz_1e21_V_per_m2": -8.4, "asymmetry": 0.0}}}, "ground_state": {"method": "r²SCAN", "program": "dft", "energy_above_hull_meV_per_atom": 0, "magnetic_order": "none"}, "notes_on_the_results": {"notes": ["By Löwdin's projections in the DFT code, Ir1's d orbitals hold 8.18 electrons, and dxy + dx²−y² − (dxz + dyz)/2 − dz² is −0.18, with z along the axis of Vzz; Ir2's d orbitals hold 8.25 electrons, and dxy + dx²−y² − (dxz + dyz)/2 − dz² is −0.04, with z along the axis of Vzz. These counts move charge from anions to cations, so they compare only between sites with like neighbours, and to about 0.03 electron. A positive imbalance makes Vzz more positive, but uneven p orbitals, which aren't counted, often outweigh it.", "The gradient at Ir1 and Ir2 is less sure than the known error says.", "At La, Sn1 and Sn2, a coarser mesh of k-points may change the gradient by up to a quarter, or by 0.04 × 10²¹ V/m² where it is small."]}, "run_times": {"this_property": ["r²SCAN single point with electric field gradients (10 atoms, 1,800 k-points): 2.4 min on 4 vCPUs (Intel Xeon).", "r²SCAN single point with electric field gradients on a coarser k-mesh as a check (10 atoms, 784 k-points): 35 s on 4 vCPUs (Intel Xeon).", "r²SCAN single point (10 atoms, 384 k-points): 28 s on 4 vCPUs (AMD EPYC).", "Together these used 14 vCPU-minutes."]}}